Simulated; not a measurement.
{"formula": "MgNiSn2", "space_group": "Cmcm", "property": "Mössbauer parameters", "of": {"nucleus": "119Sn"}, "method": {"name": "r²SCAN", "program": "dft", "known_error": "In our tests its isomer shifts missed 27 measured ones by 0.12 mm/s on average, and its splittings were typically a quarter off, and too large for tin(II)."}, "notes": ["The parameters are for atoms at rest. Velocities are for the γ ray of 23.87 keV. The splitting has the sign of eQVzz, for the excited level's tabulated quadrupole moment Q of −132 mb (Stone, IAEA, INDC(NDS)-0833, 2021).", "The isomer shift is against CaSnO₃ or SnO₂, from the density at the nucleus by a straight line that is fitted to the measured shifts of 27 sites. How well it ranks similar crystals hasn't been tested.", "Spin–orbit coupling is left out, which can move the gradients at and beside Sn. In our tests it moved some heavy elements' by next to nothing, and Bi's in Bi₂Se₃ by over half.", "The remaining notes are on the crystal's structure and ground state.", "r²SCAN puts grey tin, the reference for Sn, about 0.1 eV per atom too far below white tin, the metal (against the real difference in Mehl et al., arXiv:2010.07168). So a metal's formation energy can be about 0.1 eV too high for each Sn atom, as our fit to measured intermetallics also finds, with a wide scatter. That changes its energy above the hull only where elemental Sn is a competing phase."], "caution": "The crystal's structure or ground state is in some doubt; see the notes after the results.", "values": {"sites": {"Sn": {"isomer_shift_mm_per_s": 2.03, "quadrupole_splitting_mm_per_s": -0.83, "Vzz_1e21_V_per_m2": 10.0, "asymmetry": 0.1, "Vzz_axis": "along b"}}}, "structure": {"cell": {"a": 4.023, "b": 10.053, "c": 7.803}, "sites": [["Mg", "4c", 0, 0.063, 0.25], ["Ni", "4c", 0, 0.7837, 0.25], ["Sn", "8f", 0, 0.3563, 0.0468]], "relaxed_in": "r²SCAN", "starting_structure": "a guess, made by putting other elements into a known structure and scaling its cell"}, "ground_state": {"method": "r²SCAN", "program": "dft", "energy_above_hull_meV_per_atom": 90, "magnetic_order": "none"}, "notes_on_the_results": {"notes": ["By Löwdin's projections, Sn's valence shell holds 1.55 s and 3.09 p electrons, of which the p orbital along the axis of Vzz holds 0.91 electrons, and the two across it 1.09 each on average. These counts move charge from anions to cations, so they compare only between sites with like neighbours, and to about 0.03 electron. In our tests an imbalance of under 0.2 electron followed the gradient poorly. In a few test crystals an s electron was worth about +3.6 mm/s of shift, and a p electron −0.4.", "The remaining notes are on the crystal's structure and ground state.", "Learned potentials relaxed some other structures of this formula and put them higher, and DFT didn't calculate them, so one may still be lower."]}, "run_times": {"this_property": ["r²SCAN single point with electric field gradients, 2 runs (8 atoms): 14 s (1,176 k-points) and 17 s (2,520 k-points) on 16 vCPUs (AMD EPYC).", "r²SCAN single point (8 atoms, 600 k-points): 37 s on 4 vCPUs (AMD EPYC).", "Together these used 11 vCPU-minutes."]}}